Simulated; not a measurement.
{"formula": "BaCe2CuSe5", "space_group": "I4/mcm", "property": "magnetic ground state among collinear orders", "method": {"name": "r²SCAN+rVV10", "program": "dft", "known_error": "On compounds of Ce, Yb and the actinides in our tests, it told rightly whether a magnet has a net moment or is an antiferromagnet in 29 of 41, and gave moments to 30 of 43 that have no magnetic order. Its competing phases and elements may have used any of our builds. Put on one zero, their energies agreed within 0.13 meV per atom in nine of ten, but about one magnetic run in fifty ended in another state."}, "notes": ["The moments are spins alone, and a site's is that within a sphere whose radius is about 0.4 of its atom's shortest bond.", "r²SCAN leaves the 4f electron of trivalent Ce at the Fermi level, which can make an insulator a metal. A partly filled 4f shell has several states in r²SCAN, and a calculation can end in one that is up to 0.1 eV per atom above the lowest.", "Beside the open 4f shell of trivalent Ce, Eu or Yb, the gap in r²SCAN+rVV10 usually opens at the 4f levels, and was 4 to 8 times too narrow in our tests on five oxides.", "The moment on Ce is the spin alone, without the orbital moment, which opposes the spin and is usually larger."], "caution": "Some of these results are doubtful; see the notes after them.", "structure": {"cell": {"a": 8.033, "c": 14.025}, "sites": [["Ba", "4a", 0, 0, 0.25], ["Ce", "8h", 0.1571, 0.6571, 0], ["Cu", "4b", 0, 0.5, 0.25], ["Se", "4c", 0, 0, 0], ["Se", "16l", 0.1524, 0.6524, 0.3659]], "relaxed_in": "r²SCAN+rVV10", "starting_structure": "a calculated one from the Alexandria database"}, "values": {"magnetic_order": "antiferromagnetic", "kind_of_order_is_decided_in_this_method": false, "net_moment_μB_per_formula_unit": 0.0, "site_moments_μB": {"Ce": [0.64, -0.64]}, "list_of_orders": [{"order": "the ground state's order (spins opposed in none of the Ce–Ce pairs at 3.65 Å, half at 4.28 Å, all at 6.05 Å and half at 7.33 Å)", "energy_meV_per_magnetic_atom": -59}, {"order": "spins opposed in none of the Ce–Ce pairs at 3.65 Å, all at 4.28 Å, none at 6.05 Å and all at 7.33 Å", "energy_meV_per_magnetic_atom": -57}, {"order": "spins opposed in none of the Ce–Ce pairs at 3.65 Å, all at 4.28 Å, none at 6.05 Å and none at 7.33 Å", "energy_meV_per_magnetic_atom": -53}, {"order": "spins opposed in all of the Ce–Ce pairs at 3.65 Å, half at 4.28 Å, none at 6.05 Å and half at 7.33 Å", "energy_meV_per_magnetic_atom": -36}, {"order": "parallel spins", "energy_meV_per_magnetic_atom": 0}]}, "ground_state": {"method": "r²SCAN+rVV10", "program": "dft", "energy_above_hull_meV_per_atom": 18}, "notes_on_the_results": {"notes": ["By their coarse meshes of k-points, the list's energies can be several meV off.", "The magnetic order is undecided, since the states that were compared may fill their orbitals differently. The values are for the one that ends lowest. Spins are parallel out to 3.57 Å, and opposed in half of the Ce–Ce pairs at 4.29 Å and in all at 6.06 Å. The spins form (110) layers 1.8 to 2.1 Å apart, three up and three down. The pairs that Se bridges at over 140° are Ce–Se–Ce at 6.06 Å (180°), all opposed.", "This is the lowest state found from ten collinear starts. The list's distances and energies, per Ce, are from rougher runs with fewer k-points, on the structure relaxed from parallel spins. With the two compared states relaxed and with the full k-points, this state lies 62 meV per Ce below parallel spins. The list leaves out further states, from −30 up.", "In our runs on such 4f spins, the parallel order and the best opposed one mostly lie within a few meV, so a difference this large probably comes from another filling of the 4f orbitals. So the order is in doubt."]}}